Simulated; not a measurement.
{"material": "amorphous Si₅₃B₄₇ at 2.150 g/cm³", "family": "covalent amorphous films", "design": {"base": "B", "second": "Si", "second_percent": 53, "third": null, "third_percent": 0, "fourth": null, "fourth_percent": 0, "packing": 91}, "nominal_atomic_percent": {"B": 47.0, "Si": 53.0}, "method": "One cell of this glass, which learned potentials quenched from the melt and DFT then relaxed. One cell's values scatter about the glass's. Springs hindered gas molecules from forming while it was hot, and where there is Si they also hinder any O from bonding to C or H. The density is an input. So fast a quench leaves far more dangling bonds than a real film has, and the composition may really crystallise or unmix. VASP then calculated the cells in r²SCAN+rVV10 at one k-point, without spin. A cell counts as relaxed if no force is over 0.15 eV/Å. A learned potential proposes how the ions follow a strain or a field, and directions in which it slides are pinned. That can leave one cell's modulus a fifth too high. The moduli are Voigt's averages, an upper bound. Neighbours are counted within 0.4 Å of the sum of their covalent radii but not across four-membered rings, and their means are over the atoms other than hydrogen. The mean bond length averages each kind of bond's median, and leaves out bonds to hydrogen. The formation energy is from the elements' crystals and molecules, whose runs had their own cutoff and k-meshes, with no correction. The electrons' responses are plain r²SCAN's. The spectrum is of independent electrons on a finer mesh, with the empty bands raised by HSE06's shift. The index is at 633 nm, from ε∞ in a finite field, with that spectrum's dispersion. A defect's absorption can pull a cell's index below √ε∞.", "check_against_measurements": {"summary": "Against measurements on deposited films, at their measured densities, this method's mean error, and its root-mean-square error in a change, were: Young's modulus 15% high and 31% (9 cases, and 4 with no value); index 31% high and 76% (10 cases, and 7 with no value); dielectric constant κ 4% low and 23% (13 cases, and 1 with no value). Over amorphous materials of all sorts, they were 1% high and 2% for 50 bond lengths, and 1% high and 13% for 53 coordination numbers. The index did no better than predicting no change. No formation energy or thermal conductivity was compared.", "properties": {"Young's modulus": {"bar": "missed, with an error in a change of 31%, against a bar of 22% and 143% for predicting no change", "least_change_taken_as_resolved": "37%"}, "dielectric constant κ": {"bar": "missed, with an error in a change of 23%, against a bar of 15% and 40% for predicting no change", "least_change_taken_as_resolved": "27%"}, "mean bond length": {"bar": "missed, with an error in a change of 2.7% among films, against a bar of 2% and 22% for predicting no change", "least_change_taken_as_resolved": "4%"}, "mean coordination number": {"bar": "missed, with an error in a change of 13% (15% among films), against a bar of 10% and 69% for predicting no change", "least_change_taken_as_resolved": "17%"}}, "failed": {"refractive index": "an error in a change of 76%, against a bar of 3.5% and 18% for predicting no change"}}, "atoms_in_the_cell": {"B": 48, "Si": 54}, "density_g_per_cm3": 2.15, "youngs_modulus_gpa": 141.708, "mean_coordination": 4.706, "mean_bond_length_angstrom": 2.066, "formation_energy_ev_per_atom": 0.332, "pressure_gpa": -5.07, "bulk_modulus_gpa": 81.667, "shear_modulus_gpa": 58.518, "failures": [], "structure_from_the_learned_potential": {"cubic_cell_side_angstrom": 11.628, "positions_angstrom": {"B": [[6.892, 5.709, 9.074], [5.778, 6.908, 6.507], [2.111, 6.777, 2.61], [6.144, 1.563, 3.023], [2.705, 6.262, 0.947], [9.012, 8.272, 9.928], [2.686, 7.972, 1.478], [3.412, 6.448, 3.874], [8.078, 11.248, 7.001], [6.053, 10.625, 0.1], [5.36, 10.173, 5.61], [9.336, 9.007, 3.304], [6.998, 10.769, 8.323], [4.724, 5.291, 6.764], [4.543, 6.852, 7.753], [8.547, 7.546, 2.541], [7.304, 0.402, 3.48], [5.414, 6.961, 1.787], [7.807, 10.739, 0.288], [7.043, 9.219, 11.456], [6.324, 7.25, 8.203], [11.061, 9.159, 0.573], [10.291, 9.856, 2.175], [8.311, 4.655, 3.426], [5.382, 4.668, 9.727], [4.743, 3.818, 8.187], [6.386, 5.307, 6.056], [5.272, 6.474, 9.368], [4.923, 5.751, 3.005], [4.796, 1.743, 4.001], [4.413, 5.551, 1.198], [8.407, 6.307, 3.751], [6.426, 10.669, 6.774], [4.099, 7.242, 0.702], [8.076, 8.067, 4.163], [7.439, 4.681, 7.414], [7.374, 6.395, 7.048], [5.625, 9.478, 10.511], [6.536, 3.892, 8.67], [4.061, 2.343, 7.577], [8.657, 9.703, 10.852], [5.919, 3.87, 6.918], [3.092, 8.083, 3.224], [9.488, 4.945, 4.653], [10.259, 9.327, 10.657], [9.677, 8.759, 5.081], [4.338, 8.419, 1.991], [4.81, 7.495, 3.44]], "Si": [[0.0, 4.512, 10.323], [7.225, 0.581, 5.467], [4.922, 3.928, 0.007], [4.774, 10.373, 1.657], [0.015, 8.161, 5.104], [6.021, 8.276, 4.926], [3.171, 1.92, 11.271], [3.61, 5.367, 8.895], [0.305, 6.672, 3.334], [10.618, 8.703, 8.595], [5.448, 2.081, 5.919], [9.658, 10.058, 6.635], [1.84, 11.433, 3.108], [8.522, 11.08, 2.155], [1.525, 9.281, 0.355], [1.331, 3.255, 2.594], [2.819, 8.027, 7.6], [6.463, 2.542, 1.231], [8.193, 6.396, 10.544], [7.242, 7.461, 0.969], [9.329, 4.662, 6.696], [2.776, 11.354, 0.911], [8.518, 0.583, 8.711], [7.141, 8.946, 9.136], [10.449, 7.77, 1.905], [2.975, 4.94, 2.519], [3.348, 9.951, 6.236], [11.069, 1.024, 0.081], [7.859, 2.636, 9.681], [11.485, 4.556, 4.148], [1.005, 2.751, 0.071], [6.51, 5.015, 4.074], [9.652, 1.566, 1.837], [2.78, 1.79, 3.947], [11.521, 10.884, 7.873], [10.359, 11.287, 9.891], [6.982, 0.909, 11.262], [8.905, 6.938, 5.721], [11.311, 11.554, 2.185], [2.134, 0.005, 7.455], [5.353, 11.284, 3.786], [2.034, 9.414, 4.363], [1.823, 6.039, 10.699], [1.219, 4.199, 6.109], [2.234, 8.239, 9.925], [5.521, 11.321, 9.624], [3.072, 5.635, 5.701], [9.27, 4.302, 11.031], [4.477, 7.896, 10.537], [11.435, 4.978, 7.863], [0.455, 7.283, 7.339], [2.43, 2.139, 6.316], [3.626, 0.999, 9.066], [8.554, 3.646, 1.669]]}}, "structure_relaxed_by_dft": {"cubic_cell_side_angstrom": 11.628, "positions_angstrom": {"B": [[6.903, 5.776, 9.029], [5.662, 6.982, 6.545], [2.089, 6.704, 2.633], [6.2, 1.537, 3.077], [2.71, 6.219, 0.941], [9.071, 8.256, 9.879], [2.664, 7.92, 1.51], [3.415, 6.386, 3.873], [8.06, 11.278, 7.043], [6.048, 10.64, 0.162], [5.32, 10.187, 5.645], [9.377, 8.991, 3.302], [6.976, 10.811, 8.378], [4.699, 5.292, 6.776], [4.436, 6.859, 7.781], [8.542, 7.594, 2.534], [7.376, 0.378, 3.526], [5.434, 6.947, 1.789], [7.818, 10.77, 0.29], [7.028, 9.248, 11.488], [6.23, 7.328, 8.239], [11.05, 9.158, 0.585], [10.282, 9.82, 2.118], [8.369, 4.716, 3.389], [5.392, 4.645, 9.713], [4.764, 3.827, 8.133], [6.395, 5.425, 6.074], [5.238, 6.501, 9.401], [4.948, 5.708, 3.014], [4.786, 1.706, 3.986], [4.437, 5.523, 1.194], [8.384, 6.378, 3.726], [6.417, 10.665, 6.822], [4.096, 7.225, 0.723], [8.072, 8.067, 4.198], [7.474, 4.814, 7.398], [7.26, 6.563, 7.083], [5.595, 9.505, 10.573], [6.577, 3.957, 8.645], [4.083, 2.347, 7.545], [8.611, 9.688, 10.767], [5.962, 3.959, 6.873], [3.069, 8.026, 3.257], [9.531, 4.479, 4.612], [10.237, 9.369, 10.67], [9.678, 8.787, 5.095], [4.32, 8.381, 2.02], [4.81, 7.457, 3.463]], "Si": [[0.046, 4.491, 10.248], [7.258, 0.641, 5.508], [4.943, 3.885, 11.626], [4.751, 10.356, 1.694], [11.615, 8.084, 5.111], [5.981, 8.291, 4.943], [3.186, 1.907, 11.251], [3.635, 5.354, 8.967], [0.267, 6.548, 3.371], [10.61, 8.719, 8.571], [5.496, 2.171, 5.899], [9.661, 10.134, 6.615], [1.791, 11.344, 3.137], [8.591, 11.134, 2.163], [1.518, 9.231, 0.377], [1.389, 3.157, 2.546], [2.754, 8.076, 7.629], [6.5, 2.553, 1.252], [8.222, 6.406, 10.517], [7.262, 7.469, 0.932], [9.388, 4.729, 6.621], [2.717, 11.324, 0.934], [8.485, 0.611, 8.777], [7.098, 8.987, 9.192], [10.473, 7.727, 1.92], [3.003, 4.891, 2.492], [3.32, 9.959, 6.239], [11.084, 1.03, 11.623], [7.887, 2.716, 9.654], [11.512, 4.337, 4.068], [1.041, 2.745, 0.031], [6.548, 4.998, 4.108], [9.749, 1.71, 1.795], [2.742, 1.682, 4.011], [11.497, 10.946, 7.799], [10.363, 11.322, 9.823], [6.972, 0.931, 11.232], [8.809, 7.038, 5.847], [11.288, 11.625, 2.075], [2.133, 11.624, 7.471], [5.431, 11.261, 3.795], [1.994, 9.347, 4.396], [1.84, 6.027, 10.674], [1.197, 4.115, 6.057], [2.243, 8.248, 9.955], [5.49, 11.355, 9.678], [3.077, 5.491, 5.647], [9.323, 4.341, 10.98], [4.467, 7.903, 10.58], [11.469, 4.971, 7.792], [0.445, 7.268, 7.344], [2.412, 2.124, 6.348], [3.633, 1.001, 9.041], [8.559, 3.729, 1.62]]}}, "run_times": ["melt and quenches on learned NEPs in LAMMPS, and an anneal on PET-MAD-S 1.6, 6 runs (98 to 102 atoms): 4,893 to 5,817 s each on 4 vCPUs (AMD EPYC).", "r²SCAN+rVV10 relaxation in VASP, 6 runs (98 to 102 atoms): 271 to 892 s each on 16 vCPUs (AMD EPYC, Intel Xeon).", "r²SCAN response to a field in VASP (98 atoms): 571 s on 16 vCPUs (Intel Xeon).", "r²SCAN+rVV10 force constants in VASP (98 atoms): 341 s on 16 vCPUs (Intel Xeon).", "r²SCAN+rVV10 elastic constants in VASP, 6 runs (98 to 102 atoms): 640 to 1,006 s each on 16 vCPUs (AMD EPYC, Intel Xeon).", "HSE06 levels in VASP, 4 runs (98 to 102 atoms): 50 to 81 s each on 16 vCPUs (AMD EPYC, Intel Xeon).", "r²SCAN optical spectrum in VASP, 4 runs (98 to 102 atoms): 179 to 299 s each on 16 vCPUs (AMD EPYC, Intel Xeon).", "r²SCAN response to a field in VASP, with no result, 3 runs: 26 to 53 s each on 16 vCPUs (AMD EPYC, Intel Xeon)."]}